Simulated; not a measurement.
{"formula": "BaNb4O6", "space_group": "P4/mmm", "property": "dilute substitutional solute", "of": {"solute": "Al"}, "method": {"name": "r²SCAN supercell, relaxed in a fixed cell and corrected for its strain", "program": "dft", "known_error": "In pure non-magnetic metals, plain r²SCAN missed 22 measured heats of solution by 0.13 eV on average and up to 0.5, 32 changes of volume by 0.6 Å³ and up to 3.8, with transition metals' the worst, and 18 bindings with a vacancy by 0.07 eV and up to 0.2, and all three heats at saturation were 0.3 to 0.7 eV too high; no compound was checked."}, "notes": ["One atom of Al took the place of one of Nb or Ba or O in a supercell of 66 atoms that repeats every 9.4 Å, and the atoms were relaxed in the fixed cell. Each of six unlike sites was calculated.", "An element's sites are numbered in the order in which the structure lists them."], "values": {"replaces": "Nb", "site": ["Nb", "2h", 0.5, 0.5, 0.2536], "heat_of_solution_from_its_element_eV": -0.29, "chemical_potential_of_the_replaced_atom_for_that_heat_from_its_element_eV": -0.21, "heat_of_solution_at_saturation_eV": 1.43, "change_of_volume_Å3_per_solute_atom": -6.0}, "structure": {"cell": {"a": 4.193, "c": 8.215}, "sites": [["Ba", "1a", 0, 0, 0], ["Nb", "2e", 0, 0.5, 0.5], ["Nb", "2h", 0.5, 0.5, 0.2536], ["O", "1b", 0, 0, 0.5], ["O", "1c", 0.5, 0.5, 0], ["O", "4i", 0, 0.5, 0.243]], "relaxed_in": "r²SCAN", "starting_structure": "a calculated one from the Materials Project"}, "ground_state": {"method": "r²SCAN", "program": "dft", "energy_above_hull_meV_per_atom": 0, "magnetic_order": "none"}, "notes_on_the_results": {"notes": ["Its heat of solution on Nb2 is −0.29 eV, counted from fcc Al (space group Fm-3m), so dissolving it gives off heat. That is for the growth of the host that favours the solute most, with a chemical potential, counted from the element at 0 K, of −0.21 eV for Nb, in equilibrium with solid Ba₃Nb₁₆O₂₃ from the Materials Project and solid Ba₄Nb₁₄O₂₃ from the Materials Project. The heat would be 0.95 eV on Nb1, 3.15 eV on Ba, 3.85 eV on O1, 5.37 eV on O3 and 5.89 eV on O2, in the growth that favours each. So those differences needn't be site preferences. The Al prefers the site of Nb2 to that of Ba by 3.44 eV where the host is grown poorest in Nb or Ba, and the site of Nb2 to that of Ba by 3.67 eV where it is poorest in O. At saturation the heat on Nb2 is 1.43 eV, with chemical potentials, counted from the elements at 0 K, of −1.51 eV for Al and 0.00 eV for Nb, in equilibrium with elemental Nb, solid Ba₂Nb₅O₉ from the Materials Project and solid Ba₇Al₆₄O₁₀₃ from the Materials Project. The higher the heat at saturation, the less dissolves.", "With the Al on Nb2, relaxing moves the nearest atoms: 5 O by 0.07 Å inwards on average. The Al ends 0.25 Å off the site, and as nearest neighbours has 5 O at 1.79 to 2.03 Å. By the cell's stress and the host's bulk modulus, each atom of Al would shrink the crystal by 6.0 Å³, or 46% of a mean atom's volume. For the fixed cell's strain, 0.02 eV has been taken off its energy there. This state has no moments, and no run started with one on the solute.", "On Nb1 the Al would change the volume by −4.2 Å³, and has 4 O at 1.94 to 2.08 Å. On Ba it would change the volume by −0.7 Å³, ends 0.72 Å off the site, and has 1 O at 1.91 Å. On O1 it would change the volume by +10.9 Å³, ends 1.51 Å off the site, and has 4 O at 1.95 Å. On O3 it would change the volume by +11.8 Å³, ends 0.96 Å off the site, and has 2 O at 1.79 Å.", "No site between the atoms was calculated. Each cell was relaxed again after the Al had been pushed 0.3 Å off its place, so that no symmetry could hold it. That lowered the cell's energy by 0.29 eV for the lone Al on Ba and 3.34 eV for the lone Al on O1, and the results above are for those forms. A lower form may still have been missed. Zero-point motion and the entropy of vibrations are left out."]}, "run_times": {"this_property": ["Choice of a supercell: 3 s on 16 vCPUs (AMD EPYC).", "r²SCAN single point, 19 runs: from 27 s (11 atoms, 960 k-points) to 4.8 min (66 atoms, 160 k-points) on 16 vCPUs, summing to 32 min.", "r²SCAN relaxation in a fixed cell, 20 runs (66 atoms, 3×3×3 k-mesh): from 25 s (4 steps) to 2.4 min (10 steps) on 16 vCPUs (AMD EPYC), summing to 22 min.", "Together these used 14 vCPU-hours.", "Its runs, timed or not, include those on the perfect crystal, but not any shared ones behind its elements' energies and its competing phases."]}}